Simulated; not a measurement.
{"formula": "Mo2Pd5Pt5", "space_group": "C2/m", "property": "orbital make-up of the electronic states", "method": {"name": "r²SCAN, with Löwdin's projections of the states", "program": "our DFT code", "known_error": "In our tests on 61 crystals, our DFT code and VASP agreed within 0.05 eV on a centre and 1 point on a share nine times in ten, but another choice of orbitals often changes a share by 10 to 60% of itself, and typically moves a centre by 0.1 eV, or by 0.3 for an early metal's d and 0.7 for a metal's p."}, "notes": ["Our DFT code projects the states on free atoms' orbitals, made orthogonal by Löwdin's method, and our own script averages over energy, so counts and shares are approximate.", "A shell's centre is the mean energy of the middle 80% of its filled states, over all its element's atoms, and its marks are the means around their 10% and 90% points. Its count includes its share of the bonds, so a formally empty shell has one too.", "Energies are from the Fermi level, and states are counted down to −12 eV, or −17 for Mo 4d. A shell may have gaps between its marks, so its centre is a mean and needn't be a level. Weight in a distant band can pull a mark far out, and the centre too.", "Densities of states are of both spins, and are converged to about 5%, except beside narrow peaks and in dips. Those at the Fermi level are averaged over about 0.1 eV, so beside a steep edge they take in its tail.", "The rest of the states lies in shells that aren't named, such as most elements' outer s, or in no orbital, as between the atoms. Most metals' empty p shells aren't projected on, so their neighbours' counts and shares take in part of that weight.", "These states are calculated without spin–orbit coupling, which would split Pt 5d."], "values": {"filled_shells": {"Mo 4d": {"electrons_per_atom": 5.0, "centre_eV": -3.46, "lower_mark_eV": -6.2, "upper_mark_eV": -0.6}, "Pd 4d": {"electrons_per_atom": 9.2, "centre_eV": -3.19, "lower_mark_eV": -5.6, "upper_mark_eV": -1.0}, "Pt 5d": {"electrons_per_atom": 8.9, "centre_eV": -3.78, "lower_mark_eV": -6.0, "upper_mark_eV": -1.1}}, "states_at_the_fermi_level_per_eV_per_atom": 0.8, "mean_states_per_eV_per_atom_in_ranges_from_the_fermi_level": {"−1.5 to 0 eV": 0.94, "−0.3 to 0 eV": 0.73, "0 to 0.3 eV": 0.82, "0 to 1.5 eV": 0.88}, "shares_at_the_fermi_level_percent": {"Mo 4d": 34, "Pt 5d": 30, "Pd 4d": 27, "the rest": 9}, "states_at_the_fermi_level_per_eV_per_atom_of_its_element": {"Mo 4d": 1.62, "Pd 4d": 0.52, "Pt 5d": 0.58}}, "structure": {"cell": {"a": 11.773, "b": 3.9, "c": 8.767, "beta": 116.18}, "sites": [["Mo", "4i", 0.0855, 0, 0.755], ["Pd", "2a", 0, 0, 0], ["Pd", "4i", 0.1633, 0, 0.5017], ["Pd", "4i", 0.2549, 0, 0.2537], ["Pt", "2d", 0, 0.5, 0.5], ["Pt", "4i", 0.3318, 0, 0.0003], ["Pt", "4i", 0.4263, 0, 0.7506]], "relaxed_in": "r²SCAN", "starting_structure": "a calculated one from the Alexandria database"}, "ground_state": {"method": "r²SCAN", "program": "our DFT code", "energy_above_hull_meV_per_atom": 26, "magnetic_order": "none"}, "notes_on_the_results": {"notes": ["Within 1.5 eV of the Fermi level the density of states, per eV and atom and averaged over about 0.1 eV, is highest (1.32) at the lower end of that range. Within 1.5 eV of the Fermi level it is lowest (0.46) at the upper end of that range."]}, "run_times": {"this_property": ["Our DFT code, r²SCAN single point with density of states (12 atoms, 10×10×10 k-mesh, 19×19×19 k-mesh for the density of states): 7.9 min on 16 vCPUs (AMD EPYC)."]}}